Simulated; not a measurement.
{"formula": "TlBi2Cl7", "space_group": "P-1", "property": "dielectric response", "method": {"name": "r²SCAN perturbation theory for the field, and r²SCAN+rVV10 finite displacements for the vibrations, at 0 K", "program": "dft", "known_error": "In our tests of r²SCAN on salts of Pb or Bi, without spin–orbit coupling, the static permittivity was typically 17% from the measured one and up to 68% (12 crystals), and no electronic permittivity under 10 was compared with a measurement."}, "notes": ["The indices and the reflectance, at normal incidence, hold well below the gap and above the vibrations, and the polarisability is by Clausius and Mossotti's relation. A single permittivity is a mean over directions, and the single index and the reflectance follow from the mean electronic permittivity. The principal indices are listed lowest first, and the birefringence is their spread.", "Tensors have x along a and y in the plane of a and b, and a Born tensor is that of the atom at its site's listed position, with a row for each direction of the field. An element's sites are numbered in the structure's order.", "The listed frequencies are harmonic, at Γ and transverse, with each degenerate set given once. Stability away from Γ wasn't calculated.", "The remaining notes are on the crystal's structure and ground state.", "Without spin–orbit coupling, the gap in r²SCAN+rVV10 of a compound of Pb, Bi or Po can be far wider than the real one, as it is in PbTe and Bi₂Te₃.", "With spin–orbit coupling a gap in r²SCAN+rVV10 is usually too narrow, so it needn't be nearer the real one than the gap without."], "structure": {"cell": {"a": 6.844, "b": 8.696, "c": 10.667, "alpha": 75.38, "beta": 72.25, "gamma": 73.34}, "sites": [["Tl", "2i", 0.0748, 0.165, 0.128], ["Bi", "2i", 0.318, 0.6292, 0.1637], ["Bi", "2i", 0.4215, 0.2538, 0.53], ["Cl", "2i", 0.0874, 0.2463, 0.8026], ["Cl", "2i", 0.1738, 0.3479, 0.3612], ["Cl", "2i", 0.2556, 0.4893, 0.9865], ["Cl", "2i", 0.2775, 0.8497, 0.326], ["Cl", "2i", 0.3027, 0.9467, 0.6231], ["Cl", "2i", 0.3595, 0.8708, 0.969], ["Cl", "2i", 0.3527, 0.5462, 0.6485]], "relaxed_in": "r²SCAN+rVV10", "starting_structure": "a calculated one from the Materials Project"}, "values": {"static_permittivity": 21.8, "electronic_permittivity": 4.25, "ionic_permittivity": 17.5, "refractive_index": 2.06, "principal_refractive_indices": [2.006, 2.081, 2.095], "birefringence": 0.089, "reflectance_below_the_gap": 0.12, "electronic_polarisability_Å3_per_formula_unit": 35.4, "static_permittivity_tensor": [[18.9, 4.4, 3.4], [4.4, 27.5, 3.1], [3.4, 3.1, 19.0]], "electronic_permittivity_tensor": [[4.05, 0.03, 0.09], [0.03, 4.38, 0.01], [0.09, 0.01, 4.31]], "born_charges_e": [{"site": "Tl", "mean": 1.94, "tensor": [[1.88, -0.04, 0.06], [-0.09, 2.06, -0.22], [-0.05, -0.21, 1.89]]}, {"site": "Bi1", "mean": 4.38, "tensor": [[3.87, -0.21, 0.41], [-0.24, 4.43, 0.24], [-0.29, 0.62, 4.83]]}, {"site": "Bi2", "mean": 4.73, "tensor": [[4.27, 0.45, 0.17], [0.51, 5.24, 0.02], [0.89, -0.26, 4.68]]}, {"site": "Cl1", "mean": -1.66, "tensor": [[-2.28, 0.66, 0.62], [0.71, -1.07, -0.27], [0.75, -0.37, -1.63]]}, {"site": "Cl2", "mean": -1.51, "tensor": [[-1.46, 0.1, -0.93], [-0.03, -1.06, 0.76], [-0.76, 0.75, -2.02]]}, {"site": "Cl3", "mean": -1.66, "tensor": [[-1.52, 0.01, 0.06], [-0.04, -1.71, -0.83], [0.03, -0.81, -1.76]]}, {"site": "Cl4", "mean": -1.65, "tensor": [[-1.74, -0.11, -1.19], [-0.02, -1.45, -0.27], [-1.42, -0.35, -1.76]]}, {"site": "Cl5", "mean": -1.6, "tensor": [[-0.9, -0.32, 0.59], [-0.13, -2.67, -0.38], [0.6, -0.24, -1.24]]}, {"site": "Cl6", "mean": -1.38, "tensor": [[-0.94, 0.03, 0.07], [0.02, -1.67, 0.63], [0.21, 0.59, -1.52]]}, {"site": "Cl7", "mean": -1.59, "tensor": [[-1.18, -0.56, 0.15], [-0.68, -2.11, 0.33], [0.04, 0.3, -1.48]]}], "infrared_active_frequencies_cm-1": [20, 32, 38, 46, 47, 53, 59, 71, 74, 80, 87, 95, 109, 118, 121, 139, 148, 159, 169, 178, 192, 199, 206, 224, 237, 274, 280], "permittivity_that_each_adds": [1.14, 2.01, 0.34, 0.19, 1.45, 2.18, 0.17, 0.71, 0.36, 2.36, 1.82, 0.69, 0.9, 0.35, 0.84, 0.09, 0.32, 0.19, 0.39, 0.32, 0.06, 0.21, 0.26, 0.01, 0.16, 0.02, 0.01], "other_optical_frequencies_cm-1": [23, 28, 35, 38, 42, 50, 57, 59, 72, 77, 82, 85, 92, 105, 112, 116, 128, 132, 142, 159, 173, 186, 188, 198, 220, 223, 231, 247, 256, 275], "highest_polar_longitudinal_frequency_cm-1": 284}, "ground_state": {"method": "r²SCAN+rVV10", "program": "dft", "energy_above_hull_meV_per_atom": 0, "magnetic_order": "none"}, "notes_on_the_results": {"notes": ["Of the 17.5 that the ions add to the mean permittivity, 2.36 comes from the vibration at 80 cm⁻¹ (kinetic energy 81% Cl and 19% Bi), 2.18 from that at 53 cm⁻¹ (46% Bi, 40% Cl and 14% Tl) and 2.01 from that at 32 cm⁻¹ (69% Tl, 16% Cl and 16% Bi). The lowest vibration that adds 0.1 or more is at 20 cm⁻¹ (60% Tl, 23% Bi and 18% Cl), and adds 1.14. The polar vibrations' mean frequency, weighted by what each adds and taken over inverse squares, is 48 cm⁻¹.", "The lowest optical vibration's kinetic energy is 60% Tl, 23% Bi and 18% Cl, and the highest one's 92% Cl.", "The structure's symmetry forbids piezoelectricity."]}, "run_times": {"this_property": ["r²SCAN+rVV10 finite-difference Γ-point phonons with their ground state (20 atoms, 18 k-points): 5.3 min on 16 vCPUs (Intel Xeon).", "r²SCAN DFPT permittivity and Born charges with their ground state (20 atoms, 18 k-points, further k-points of its own for the field's response): 37 s on 16 vCPUs (AMD EPYC).", "Together these used 94 vCPU-minutes."]}}